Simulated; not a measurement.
{"step": "Mo(PhEt)2* + O* → Mo(cyclo[C(CHCH3)CHCHCHCHCH])(PhEt)* + OH*", "covered_by": "O*, 16 in the cell, or 9.1 a nm²", "abbreviations": {"PhEt": "ethylbenzene, C8H10"}, "face": "Mo(110)", "about": "Part of a network of reactions for the thermal atomic layer deposition of Mo on itself. The slab was cut from the crystal at rev-vdW-DF2's lattice (a = 3.149 Å), and is 6.7 Å thick, with its lowest 50% of atoms held. In rev-vdW-DF2's tests of this slab with Cl, CO and an adatom, a finer k-mesh than the energies' moved an energy of adsorption by up to 0.03 eV (1.5%), a wider cell (where the site was the same) by 0.02 eV (0.8%), and more held layers by 0.02 eV (0.9%), where the percentages are of those energies' mean size. ", "method": "Plane-wave PAW DFT in our DFT code. rev-vdW-DF2 made the structures and vibrations, from starts that learned potentials proposed, and r²SCAN+rVV10, optB88-vdW and RPBE are single points on those structures. optB88-vdW is close kin to rev-vdW-DF2, so their agreement shows little. RPBE has no dispersion, so it binds large fragments too weakly, to the slab and to each other. A star marks what is adsorbed. Energies are electronic, with no zero-point energy unless they say so. PET-MAD ran with D3 dispersion. The slab is Mo100, with its lowest 50 atoms held, in a cell of 1.75 nm² by 27.5 Å, with a dipole correction. Its k-mesh is 2×2 shifted for structures and 3×3 for energies, which are extrapolated from a Gaussian smearing of 0.2 eV. Each energy had a search for lower electronic states. rev-vdW-DF2's also tested for a magnet, and the other methods have spin only where it found one. In a bond or a structure the slab's atoms are marked (s) and the layer's (l), and z is from the slab's highest atom under the layer alone. Atoms count as bonded within 1.22 times the sum of their covalent radii plus 0.1 Å, and hollows of different stacking aren't told apart. Wavenumbers are with the slab held still, so by the reduced mass the stretch of a bond to one of its atoms is too low, by up to about half where that atom is much the lighter. The layer is held still too, so the stretch of a heavy atom's bond to one of its light atoms can be several times too low. The layer's copies are spectators, and whatever the equation names is added to them. Every structure has that same count, which stay whole on the slab but are arranged anew, and its energy is taken against the layer alone, as its own search arranged it, which needn't be the lowest way. What is added can squeeze the spectators into the rest of a small cell, which can cost more than on a wide face at this coverage. Only a metal atom that is added, bare or in a complex, may bond to spectators, and not if one of its ligands is their like. Any other bond to one counts as another species, and so as another step. Whether such a layer would form, or last at a process's temperature, isn't tested here. Each reactant and product is at its lowest found, in a cell of its own with the whole layer. But Mo(PhEt)2* was sought by landing the free molecule, so a lower form may lie behind a barrier. A path may pass through such a form, and the values still count from the given one.", "the_layer_alone_in_rev-vdW-DF2": {"copies_by_their_bonds": {"O to 3 Mo": 15, "O to 4 Mo": 1}}, "search": "The learned potential PET-MAD began 18 scans and 40 guesses with the bonds half made, tried tops in 64 further arrangements of the spectators, and refined the lowest. DFT tried 3 of its lowest paths, and a lower one may exist. Moves between sites, of the spectators too, are taken to be faster than the step.", "known_errors": ["Against 15 barriers of small molecules on Ru, Rh, Ir and NiAl, derived from measurements (three are those of functionals that match molecular beams, one of them RPBE), the mean absolute error was 0.41 eV (46% of the mean size) in rev-vdW-DF2, 0.50 (55%) in r²SCAN+rVV10, 0.35 (39%) in optB88-vdW and 0.16 (18%) in RPBE. On average rev-vdW-DF2 put the 7 from the gas 0.56 eV (77%) too low, the 5 splittings on the surface 0.29 eV (31%) too low and the 3 recombinations 0.28 eV (22%) too high. In rev-vdW-DF2, 29 differences between them of over 0.2 eV (0.87 on average) were 58% off, and 86% had the right sign. So rev-vdW-DF2 missed our pass mark (0.2 eV and 25%, with differences under 50% off and 85% right in sign). RPBE met it. Trends between faces are barely tested. No measured case had a halogen, a precursor or a large ligand, or was on Mo or a silicide.", "In all 26 whole reactions that were checked against tabulated enthalpies (of metal halides, carbonyls and RuO₄), all four methods put the way from the gaseous precursor to the film too far uphill, by a mean 1.6 to 1.9 eV a molecule (47% to 57% of the mean size). Their spread doesn't show this error, and how it's shared among the steps is unknown.", "That check is of clean faces. Among spectators only two values were checked, water's binding among O on Ru and CO's barrier to burning among O on Rh (with 0.44 of a layer, against the measured 0.5), and the mean absolute error was 0.18 eV (20% of the mean size) in rev-vdW-DF2, 0.33 (37%) in r²SCAN+rVV10, 0.18 (21%) in optB88-vdW and 0.27 (30%) in RPBE. These are too few for a pass.", "A lower arrangement may exist. A fragment that is no step's reactant has seldom had such a start.", "Of 161 random states and tops on covered faces, a search twice as long from another seed found one lower by over 0.1 eV for 29 (18%), by 1.12 eV at most, and only a higher one for 25. It found one for 1 of the 2 that had none.", "In 14 random cases with no spin in the narrower cells, VASP's r²SCAN+rVV10 gave the saddles' heights over their two ends within 0.008 eV of this program's on average (1.0% of their mean size), and 0.04 eV at worst."], "outcome": "The top is a saddle that was converged on DFT's forces, with a negative curvature along its mode. DFT relaxations from its two sides gave the structures before and after it. Those could stop at 0.05 eV/Å, so either may be a shelf and no true minimum.", "top_above_the_reactants_eV": {"covered": {"rev-vdW-DF2": 2.02, "r²SCAN+rVV10": 2.23, "optB88-vdW": 2.42, "RPBE": 3.51, "range": "1.49 eV, 59% of their mean size (0.40 eV without RPBE)"}, "clean": {"rev-vdW-DF2": 1.31, "r²SCAN+rVV10": 1.37, "optB88-vdW": 1.42, "RPBE": 1.42}}, "rise_of_the_top_from_the_clean_face_eV": {"rev-vdW-DF2": 1.65, "r²SCAN+rVV10": 1.8, "optB88-vdW": 1.57, "RPBE": 2.12, "range": "0.55 eV, 31% of their mean size (0.23 eV without RPBE)", "signs": "agree"}, "rates": {"about": "By transition-state theory, at kT/h over the highest in free energy of the top and the two sides, with no tunnelling, diffusion or count of equivalent paths. Where two fragments meet, a constant is per site, and is to be multiplied by both coverages. The adsorbate's atoms vibrate harmonically on a rigid slab, with imaginary modes and those under 50 cm⁻¹ raised to that, which understates the entropy of what is loosely bound. They leave out the layer's own vibrations and the entropy of its arrangements. The products apart have no energy here, so no rise to them is counted.", "°C": [200, 300, 400], "forward": {"rev-vdW-DF2_zero_point_change_to_the_top_eV": -0.25, "rev-vdW-DF2_prefactor_over_the_top_at_300_°C_per_s": "6.1e+11", "log10_rate_constant_per_s": {"rev-vdW-DF2": [-7.2, -3.8, -1.4], "r²SCAN+rVV10": [-9.4, -5.6, -3.0], "optB88-vdW": [-11.4, -7.3, -4.4], "RPBE": [-23.0, -16.9, -12.6], "range": [15.8, 13.1, 11.2], "range_without_RPBE": [4.2, 3.5, 3.0]}}}, "in_rev-vdW-DF2": {"apart": {"Mo(PhEt)2*": "it lies clear of the slab", "O*": "O to 3 Mo", "Mo(cyclo[C(CHCH3)CHCHCHCHCH])(PhEt)*": "Mo to 4 Mo; C to 1 Mo (×7); H to 1 Mo; C to 2 Mo; Mo to a spectator's O"}, "along_the_path": {"before": {"eV_against_the_top_on_the_structures_mesh": -1.43, "parting_C24–H26_Å": 1.1, "forming_H26–O38_Å": 2.56, "bonded": "C to 1 Mo (×2); C to 3 Mo; O to 4 Mo"}, "top": {"eV_against_the_top_on_the_structures_mesh": 0.0, "parting_C24–H26_Å": 1.35, "forming_H26–O38_Å": 1.27, "bonded": "C to 1 Mo (×3); C to 2 Mo (×2); O to 4 Mo"}, "after": {"eV_against_the_top_on_the_structures_mesh": -0.6, "parting_C24–H26_Å": 2.32, "forming_H26–O38_Å": 0.98, "bonded": "C to 1 Mo (×3); C to 2 Mo (×2); O to 4 Mo"}}, "at_the_top": {"bonds_to_the_slab_Å": {"C27–Mo(s)": [2.48], "C28–Mo(s)": [2.39, 2.45], "C30–Mo(s)": [2.4], "C34–Mo(s)": [2.37], "C36–Mo(s)": [2.33, 2.59], "O38–Mo(s)": [2.15, 2.18, 2.21, 2.33]}, "own_bonds_Å": {"C2–C6": 1.53, "Mo1–C9": 2.29, "C6–C9": 1.51, "Mo1–C10": 2.2, "C9–C10": 1.43, "Mo1–C12": 2.24, "C10–C12": 1.44, "Mo1–C14": 2.28, "C12–C14": 1.42, "Mo1–C16": 2.24, "C14–C16": 1.42, "Mo1–C18": 2.21, "C9–C18": 1.43, "C16–C18": 1.44, "Mo1–C24": 2.58, "C20–C24": 1.52, "C24–H26": 1.35, "Mo1–C27": 2.16, "C24–C27": 1.47, "Mo1–C28": 2.55, "C27–C28": 1.51, "Mo1–C30": 2.39, "C28–C30": 1.49, "Mo1–C32": 2.29, "C30–C32": 1.44, "Mo1–C34": 2.47, "C32–C34": 1.44, "Mo1–C36": 2.69, "C27–C36": 1.51, "C34–C36": 1.49}, "bader_charge_e": -1.08, "bader_charges_e": {"Mo1": 1.22, "C2": 0.03, "C6": 0.06, "C9": -0.1, "C10": -0.14, "C12": -0.14, "C14": -0.11, "C16": -0.14, "C18": -0.14, "C20": 0.04, "C24": -0.23, "C27": -0.28, "C28": -0.29, "C30": -0.24, "C32": -0.19, "C34": -0.24, "C36": -0.29, "O38": -1.11}, "work_function_eV": {"the_layer_alone": 5.62, "with_it": 4.12}, "wavenumbers_cm-1": "1261i 31 42 47 82 89 106 113 125 146 157 176 182 200 204 233 259 273 292 303 316 343 347 351 363 373 393 403 424 431 471 490 528 534 539 573 591 606 622 693 743 767 781 792 799 812 821 831 856 860 888 893 900 926 953 958 970 979 990 998 1001 1027 1034 1048 1055 1064 1096 1113 1117 1134 1163 1182 1198 1241 1246 1258 1275 1293 1316 1318 1351 1362 1364 1374 1386 1388 1390 1414 1421 1431 1445 1451 1453 1458 1464 2909 2934 2942 2950 2952 2953 2993 3014 3022 3029 3033 3081 3085 3090 3103 3109 3112 3114 3142", "to_the_nearest_spectators_Å": ["H37–O(l) 2.34", "H35–O(l) 2.58", "O38–O(l) 2.74"], "structure_Å": "Mo1 0.00 0.00 4.07; C2 -4.02 1.14 4.61; H3 -4.39 0.45 5.38; H4 -3.84 0.57 3.69; H5 -4.82 1.86 4.39; C6 -2.77 1.89 5.09; H7 -3.01 2.43 6.02; H8 -2.50 2.68 4.37; C9 -1.55 1.05 5.38; C10 -0.26 1.68 5.47; H11 -0.17 2.74 5.23; C12 0.90 0.95 5.88; H13 1.86 1.45 5.96; C14 0.79 -0.44 6.16; H15 1.68 -1.02 6.40; C16 -0.44 -1.12 5.95; H17 -0.51 -2.20 6.07; C18 -1.60 -0.37 5.55; H19 -2.54 -0.90 5.37; C20 1.86 -2.81 3.73; H21 2.61 -3.48 3.29; H22 2.02 -2.81 4.82; H23 0.88 -3.28 3.54; C24 1.96 -1.40 3.16; H25 2.58 -0.69 3.74; H26 2.87 -1.53 2.17; C27 0.98 -0.75 2.29; C28 1.21 0.69 1.94; H29 2.15 1.11 2.32; C30 0.00 1.51 2.21; H31 0.08 2.55 2.51; C32 -1.26 0.84 2.35; H33 -2.12 1.44 2.64; C34 -1.46 -0.57 2.15; H35 -2.41 -1.02 2.45; C36 -0.28 -1.41 1.79; H37 -0.39 -2.45 2.14; O38 3.30 -1.63 0.98; Mo(s) 1.64 -0.61 -0.09; Mo(s) 0.59 1.79 -0.10; Mo(s) -1.21 -0.62 -0.20; Mo(s) -0.31 -3.07 -0.20; Mo(s) 2.48 -3.30 -0.15; Mo(s) 5.06 -2.69 -0.12; Mo(s) 4.21 -0.07 -0.20; O(l) 0.95 -4.03 1.05; O(l) -4.33 -2.10 1.09; O(l) 4.11 -4.24 0.90"}}, "notes": ["Mo(PhEt)2* is bound differently on the clean face (C to 1 Mo (×3); C to 3 Mo; C to 2 Mo), so the two faces' values are of unlike states.", "Mo(cyclo[C(CHCH3)CHCHCHCHCH])(PhEt)* is bound differently on the clean face (Mo to 4 Mo; C to 1 Mo (×8); C to 2 Mo (×4); C to 3 Mo (×2); H to 1 Mo), so the two faces' values are of unlike states.", "Some of the clean face's values are from a cell of another width."], "doubts": ["Some of these results are doubtful; see the notes after them."], "notes_on_the_results": {"doubts": ["Mo(PhEt)2* has no bond to the surface, but a Bader charge of +0.66 e in rev-vdW-DF2. The energy of such a transfer of charge depends on the cell's area, and these functionals tend to overstate it.", "Mo(cyclo[C(CHCH3)CHCHCHCHCH])(PhEt)* has a ring that lies on the surface, and holds its Mo by only one carbon, so it's well on the way to splitting.", "Mo(cyclo[C(CHCH3)CHCHCHCHCH])(PhEt)* on the clean face has a ring that lies on the slab, and holds its Mo by only one carbon, so it's well on the way to splitting."]}, "run_times": ["a search for a fragment's layers with the learned potential PET-MAD (137 atoms): 3,365 s on 16 vCPUs (AMD EPYC).", "anneals by molecular dynamics, and relaxations with a learned potential, and not DFT (116 atoms): 121 s on one shared H100.", "relaxations with a learned potential, and not DFT (116 atoms): 2 s on one shared H100.", "rev-vdW-DF2 relaxation of a slab in our DFT code, 4 runs (116 atoms): 97 to 156 s each on 16 vCPUs (AMD EPYC).", "rev-vdW-DF2 single point on a slab in our DFT code, with a search for lower electronic states, 2 runs (116 atoms): 69 to 389 s each on 16 vCPUs (AMD EPYC).", "a search for a fragment's poses with the learned potential PET-MAD (137 atoms): 719 s on 16 vCPUs (AMD EPYC).", "a search for a step's saddles with the learned potential PET-MAD, 2 runs (138 to 154 atoms): 2,786 to 3,241 s each on 16 vCPUs (AMD EPYC).", "a search for a fragment's poses among spectators with the learned potential PET-MAD (153 atoms): 759 s on 16 vCPUs (AMD EPYC).", "rev-vdW-DF2 search for a saddle and its ends in our DFT code, with the learned potential PET-MAD choosing the steps (154 atoms): 4,649 s on 16 vCPUs (AMD EPYC).", "a run of our DFT code that needed more memory, 2 runs (116 to 154 atoms): 249 to 295 s each on 16 vCPUs (AMD EPYC).", "rev-vdW-DF2 single point on a slab in our DFT code, with a search for lower electronic states, 2 runs (116 to 154 atoms): 346 s each on 32 vCPUs (AMD EPYC).", "r²SCAN+rVV10 single point on a slab in our DFT code, with a search for lower electronic states, 2 runs (116 to 154 atoms): 479 to 1,461 s each on 16 vCPUs (AMD EPYC, Intel Xeon).", "optB88-vdW single point on a slab in our DFT code, with a search for lower electronic states, 2 runs (116 to 154 atoms): 127 to 152 s each on 16 vCPUs (AMD EPYC).", "RPBE single point on a slab in our DFT code, with a search for lower electronic states, 2 runs (116 to 154 atoms): 97 to 114 s each on 16 vCPUs (AMD EPYC).", "rev-vdW-DF2 force constants of an adsorbate by finite differences in our DFT code, 7 runs (154 atoms): 1,692 to 5,334 s each on 16 vCPUs (AMD EPYC, Intel Xeon)."]}